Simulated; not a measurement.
{"formula": "C4H4N6", "space_group": "Fdd2", "property": "relaxed structure and formation energy", "method": {"name": "r²SCAN+rVV10", "program": "dft", "known_error": "On molecular and organic crystals with hydrogen in our tests, none with a Hubbard U, it put 14 formation energies 0.1 eV per atom below their measured enthalpies, and made volumes 5% too small, on average. Its competing phases and elements may have used any of our builds. Put on one zero, their energies agreed within 0.13 meV per atom in nine of ten, but about one magnetic run in fifty ended in another state."}, "notes": ["The hull is built from a list of measured and predicted phases of these elements, in the same method. Most of those were relaxed by a learned potential and then loosely by DFT, which in a few left the potential's cell as it was.", "The formation energy leaves out zero-point energy, which matters with so much hydrogen.", "The cohesive energy is relative to free atoms, and not to free molecules.", "An organic compound can lie far above the hull and still keep, since its bonds change only over high barriers.", "A label such as C1 counts that element's sites, in the structure's order.", "The formation energy is relative to graphite, H₂ molecules and N₂ molecules.", "In a crystal of molecules, the gap in r²SCAN+rVV10 was typically 35 to 45% narrower than by G₀W₀ in our tests."], "structure": {"cell": {"a": 13.365, "b": 16.91, "c": 5.045}, "sites": [["C", "16b", 0.0142, 0.1631, 0], ["C", "16b", 0.043, 0.09, 0.9106], ["H", "16b", 0.032, 0.2208, 0.922], ["H", "16b", 0.0892, 0.0698, 0.7487], ["N", "16b", 0.0024, 0.4598, 0.5824], ["N", "16b", 0.0452, 0.3468, 0.7167], ["N", "16b", 0.0563, 0.4214, 0.7689]], "relaxed_in": "r²SCAN+rVV10", "before_relaxation": {"source": "a measured one from the Crystallography Open Database", "space_group": "Fdd2", "cell": {"a": 14.014, "b": 17.049, "c": 4.997}, "sites": [["C", "16b", 0.0153, 0.1614, 0], ["C", "16b", 0.0428, 0.0899, 0.9104], ["H", "16b", 0.0342, 0.2102, 0.9248], ["H", "16b", 0.0836, 0.0776, 0.7644], ["N", "16b", 0.002, 0.4597, 0.5793], ["N", "16b", 0.0435, 0.3474, 0.7143], ["N", "16b", 0.0548, 0.422, 0.7646]]}}, "values": {"formation_energy_eV_per_atom": 0.28, "energy_above_hull_meV_per_atom": 451, "cohesive_energy_eV_per_atom": 4.65, "band_gap_eV": 4.69, "gap_is_direct": true, "least_direct_gap_eV": 4.69, "density_g_per_cm3": 1.59, "volume_Å3_per_atom": 10.18, "magnetic_order": "none", "dimensions_of_bonding": 0, "is_polar": true, "nearest_neighbours_Å": {"C–H": 1.08, "N–N": 1.3}, "neighbours": {"C1 and C2": "1 H at 1.08 Å, 1 N at 1.35 to 1.36 Å and 1 C at 1.37 Å (N–C–C 103 to 109°)", "H1 and H2": "1 C at 1.08 Å", "N1": "2 N at 1.35 and 1.36 Å and 1 C at 1.35 Å", "N2": "1 N at 1.30 Å and 1 C at 1.36 Å (N–N–C 110°)", "N3": "2 N at 1.30 and 1.35 Å (105° apart)"}, "lowest_mixture_of_other_formulas": [{"formula": "C3H6N6", "space_group": "P2_1/c", "share_of_atoms": 0.714, "formation_energy_eV_per_atom": -0.23}, {"formula": "N2", "space_group": "P4_2/mnm", "share_of_atoms": 0.143, "formation_energy_eV_per_atom": -0.047, "structure_is_from": "the Materials Project"}, {"formula": "C", "share_of_atoms": 0.143}], "energy_above_that_mixture_meV_per_atom": 451}, "measured": ["Measured at 173 K: a = 14.014 Å, b = 17.049 Å and c = 4.997 Å (Yang et al., The Journal of organic chemistry, 2019; COD 4033860). The relaxed volume is 4.5% smaller. In the measured cell, the relaxed fractional coordinates put every atom but H within 0.04 Å of its measured place, and every H within 0.19 Å. A measured place of H is often rough, above all where it was found with X-rays, which hardly see H and put it too near the atom that it is bonded to.", "Measured: volume 10.66 Å³/atom (173 K, diffraction)."], "notes_on_the_results": {"notes": ["DFT reaches this structure both by itself and after a learned potential has taken the relaxation's first steps. No distortion of lower symmetry was looked for, except any that an order of spins or orbitals brings, so the crystal may be unstable against one.", "The strongest bonds, judged by their lengths, form separate C₄H₄N₆ groups, and the shortest contact between those is H–N at 2.15 Å. Between atoms other than H it is C–N at 3.12 Å.", "Another structure of this formula, a measured one (COD 4301453) in space group Pnma, made of separate C₄N₅ and NH₄ groups, lies 163 meV per atom below the crystal. That structure has a formation energy of 0.117 eV per atom and 11.2 Å³ per atom, and is listed with 56 atoms in its primitive cell. On its own mesh of k-points, that structure's gap is 4.2 eV in r²SCAN+rVV10.", "The relaxed crystal is itself among the listed phases, and the Materials Project or the COD lists a sample in its space group.", "No moments survive from a start with parallel spins.", "The band gap is direct, at a point near k = (0, 0, 0.42). Here k is in the reciprocal axes of the conventional cell."]}, "run_times": {"relaxation_and_ground_state": ["The learned potential PET-MAD, first guess at the structure, which DFT may not use (28 atoms): 20 s on 4 vCPUs (Intel Xeon).", "r²SCAN+rVV10 single point, 2 runs (28 atoms, 45 k-points, spin-polarised): 12 to 47 s each on 4 vCPUs.", "r²SCAN+rVV10 relaxation, 4 runs (28 atoms): from 17 s (24 k-points, 3 steps) to 46 s (45 k-points, 15 steps) on 4 vCPUs, summing to 1.9 min.", "r²SCAN+rVV10 single point with band energies, 3 runs (28 atoms, 45 k-points): from 11 s (bands at 24 k-points) to 41 s (bands at 25 k-points) on 4 vCPUs, summing to 64 s.", "Together these used 17 vCPU-minutes."]}}